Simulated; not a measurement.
{"material": "amorphous Si₆₈Al₂₂Ti₁₀ oxide", "family": "silicate glasses and oxynitrides", "design": {"base": "Si", "second": "Ti", "second_percent": 10, "third": "Al", "third_percent": 22, "fourth": null, "fourth_percent": 0, "nitrogen": 0}, "nominal_atomic_percent": {"Al": 7.61, "O": 65.4, "Si": 23.53, "Ti": 3.46}, "method": "One cell of this glass, which learned potentials quenched from the melt and DFT then relaxed. One cell's values scatter about the glass's. Springs kept the hot anions from pairing. So fast a quench leaves more disorder than a real glass has, and the composition may really crystallise or unmix. VASP then calculated the cells in r²SCAN+rVV10 at one k-point, without spin. A cell counts as relaxed if no force is over 0.15 eV/Å. A learned potential proposes how the ions follow a strain or a field, and directions in which it slides are pinned. That can leave one cell's modulus a fifth too high. The moduli are Voigt's averages, an upper bound. Neighbours are counted within 1.32 times the cation's usual distance to its three nearest anions, and their means are over the cations. The mean bond length averages each kind of bond's median. The formation energy is from the elements' crystals and molecules, whose runs had their own cutoff and k-meshes, with no correction. The electrons' responses are plain r²SCAN's. The spectrum is of independent electrons on a finer mesh, with the empty bands raised by HSE06's shift. Tauc's line is fitted where α is 30,000 to 100,000 per cm, and no gap is given where it ends well below the cells' lowest transitions. The index is at 633 nm, from ε∞ in a finite field, with that spectrum's dispersion.", "check_against_measurements": {"summary": "Against measurements on dense films and bulk glasses of oxides and oxynitrides, this method's mean error, and its root-mean-square error in a change, were: density 1% low and 5% (45 cases); Young's modulus 18% low and 21% (29 cases); index 1% high and 3% (34 cases); dielectric constant κ 3% low and 37% (76 cases); Tauc gap 13% low and 23% (31 cases, and 1 with no value). Over amorphous materials of all sorts, they were 1% high and 2% for 50 bond lengths, and 1% high and 13% for 53 coordination numbers. No formation energy or thermal conductivity was compared.", "properties": {"density": {"bar": "met", "least_change_taken_as_resolved": "12%"}, "Young's modulus": {"bar": "missed, with an error in a change of 21% (23% among films), against a bar of 11% and 64% for predicting no change", "least_change_taken_as_resolved": "26%"}, "refractive index": {"bar": "missed, with an error in a change of 4.1% among films, against a bar of 3.5% and 19% for predicting no change", "least_change_taken_as_resolved": "7%"}, "dielectric constant κ": {"bar": "missed, with an error in a change of 37% (45% among films), against a bar of 15% and 90% for predicting no change", "least_change_taken_as_resolved": "57%"}, "Tauc gap": {"bar": "missed, with an error in a change of 23%, against a bar of 9% and 39% for predicting no change", "least_change_taken_as_resolved": "26%"}, "mean bond length": {"bar": "missed, with an error in a change of 2.7% among films, against a bar of 2% and 22% for predicting no change", "least_change_taken_as_resolved": "4%"}, "mean coordination number": {"bar": "missed, with an error in a change of 13% (15% among films), against a bar of 10% and 69% for predicting no change", "least_change_taken_as_resolved": "17%"}}}, "atoms_in_the_cell": {"Al": 8, "O": 66, "Si": 24, "Ti": 3}, "density_g_per_cm3": 2.41, "youngs_modulus_gpa": 76.271, "mean_coordination": 4.143, "mean_bond_length_angstrom": 1.679, "formation_energy_ev_per_atom": -3.041, "static_dielectric_constant": 4.664, "refractive_index": 1.542, "tauc_gap_ev": 4.99, "bulk_modulus_gpa": 43.736, "shear_modulus_gpa": 31.534, "electronic_dielectric_constant": 2.341, "hse06_gap_between_levels_at_gamma_ev": 3.837, "failures": [], "structure_from_the_learned_potential": {"cubic_cell_side_angstrom": 11.314, "positions_angstrom": {"Al": [[4.358, 9.536, 10.38], [2.255, 9.489, 7.863], [5.182, 5.245, 10.685], [6.759, 3.429, 1.479], [1.852, 10.424, 10.309], [10.526, 1.827, 3.051], [2.965, 0.991, 0.752], [3.922, 2.745, 2.917]], "O": [[3.512, 2.373, 10.866], [10.459, 1.21, 1.446], [0.72, 8.662, 7.862], [1.661, 6.658, 3.902], [2.957, 9.144, 9.446], [9.633, 9.031, 9.294], [5.506, 8.473, 5.071], [5.328, 5.971, 0.986], [2.324, 2.085, 2.039], [5.514, 10.138, 9.275], [2.176, 4.454, 5.375], [8.043, 0.669, 5.892], [1.008, 11.188, 6.32], [3.454, 9.372, 6.632], [4.329, 10.442, 4.335], [10.176, 0.007, 10.429], [10.92, 6.807, 9.436], [6.763, 4.416, 7.441], [10.262, 9.934, 5.31], [5.18, 8.427, 0.081], [6.751, 6.155, 4.509], [1.279, 0.625, 11.265], [9.879, 6.622, 1.418], [4.273, 3.957, 6.661], [0.064, 3.379, 2.801], [5.966, 1.988, 6.658], [5.861, 1.016, 10.533], [4.532, 1.358, 1.904], [1.493, 3.969, 0.488], [6.429, 1.018, 3.806], [5.439, 3.843, 2.677], [1.934, 11.252, 8.577], [3.39, 10.757, 0.008], [9.558, 9.21, 0.692], [1.293, 9.637, 4.247], [0.094, 1.851, 7.959], [5.815, 10.678, 6.534], [9.125, 5.216, 10.685], [8.945, 1.93, 3.749], [2.605, 4.344, 2.802], [10.49, 4.316, 8.628], [7.767, 10.445, 10.609], [3.39, 8.697, 2.485], [7.076, 1.735, 1.462], [6.025, 7.692, 2.536], [6.547, 7.018, 7.005], [7.572, 7.15, 0.406], [5.85, 3.608, 11.208], [1.616, 3.488, 9.253], [6.11, 5.971, 9.443], [7.318, 0.528, 8.388], [8.109, 8.371, 5.3], [0.119, 0.709, 4.015], [5.859, 10.485, 1.982], [0.517, 8.334, 1.806], [3.527, 4.957, 10.368], [8.281, 10.574, 3.738], [7.802, 4.818, 1.632], [2.409, 2.07, 6.833], [4.14, 5.876, 4.032], [3.675, 2.448, 4.569], [10.828, 2.479, 10.469], [8.58, 6.103, 8.316], [5.072, 2.964, 8.877], [0.582, 9.223, 10.425], [9.658, 8.428, 3.221]], "Si": [[2.494, 3.786, 10.545], [0.048, 3.041, 9.062], [6.658, 11.139, 9.687], [11.176, 8.425, 9.209], [6.992, 5.896, 8.101], [3.097, 3.169, 5.864], [6.785, 7.478, 5.486], [9.808, 5.649, 9.265], [9.32, 9.965, 10.587], [1.358, 0.983, 7.432], [6.049, 0.767, 2.238], [10.215, 8.181, 1.73], [8.609, 5.912, 0.729], [9.073, 9.331, 4.409], [4.708, 9.8, 5.782], [1.421, 3.458, 2.021], [2.573, 5.377, 4.113], [5.133, 2.401, 10.35], [0.305, 10.751, 4.93], [10.977, 1.086, 11.292], [6.78, 0.614, 6.871], [7.984, 0.785, 4.275], [5.566, 3.352, 7.381], [6.068, 7.445, 0.899]], "Ti": [[5.656, 5.735, 3.126], [4.973, 9.307, 3.068], [1.717, 8.34, 3.125]]}}, "structure_relaxed_by_dft": {"cubic_cell_side_angstrom": 11.291, "positions_angstrom": {"Al": [[4.338, 9.501, 10.355], [2.239, 9.472, 7.843], [5.174, 5.24, 10.675], [6.75, 3.418, 1.481], [1.847, 10.398, 10.289], [10.503, 1.839, 3.059], [2.96, 0.981, 0.752], [3.915, 2.737, 2.907]], "O": [[3.498, 2.366, 10.845], [10.454, 1.192, 1.465], [0.698, 8.661, 7.838], [1.64, 6.65, 3.889], [2.935, 9.112, 9.425], [9.592, 9.01, 9.277], [5.482, 8.46, 5.048], [5.321, 5.96, 1.003], [2.322, 2.083, 2.031], [5.489, 10.102, 9.24], [2.161, 4.439, 5.362], [8.047, 0.658, 5.876], [1.026, 11.145, 6.326], [3.443, 9.369, 6.619], [4.309, 10.421, 4.307], [10.134, 0.009, 10.415], [10.897, 6.794, 9.425], [6.753, 4.423, 7.43], [10.258, 9.902, 5.302], [5.169, 8.401, 0.078], [6.745, 6.149, 4.494], [1.276, 0.621, 11.237], [9.88, 6.598, 1.413], [4.269, 3.955, 6.638], [0.063, 3.38, 2.806], [5.979, 1.993, 6.636], [5.831, 1.002, 10.51], [4.523, 1.349, 1.891], [1.484, 3.965, 0.486], [6.413, 1.005, 3.796], [5.424, 3.833, 2.67], [1.943, 11.235, 8.577], [3.382, 10.724, 0.009], [9.53, 9.187, 0.7], [1.319, 9.642, 4.221], [0.078, 1.833, 7.945], [5.809, 10.663, 6.503], [9.104, 5.193, 10.66], [8.916, 1.951, 3.734], [2.606, 4.339, 2.794], [10.461, 4.305, 8.602], [7.728, 10.414, 10.607], [3.391, 8.65, 2.448], [7.072, 1.725, 1.451], [6.028, 7.683, 2.542], [6.522, 7.025, 6.997], [7.569, 7.135, 0.412], [5.834, 3.601, 11.193], [1.608, 3.465, 9.23], [6.1, 5.97, 9.438], [7.309, 0.513, 8.376], [8.079, 8.375, 5.285], [0.11, 0.73, 4.044], [5.86, 10.452, 1.961], [0.534, 8.328, 1.783], [3.522, 4.949, 10.348], [8.294, 10.565, 3.71], [7.792, 4.803, 1.637], [2.408, 2.065, 6.831], [4.129, 5.876, 4.032], [3.665, 2.431, 4.557], [10.796, 2.474, 10.457], [8.562, 6.113, 8.299], [5.059, 2.955, 8.852], [0.565, 9.211, 10.405], [9.647, 8.399, 3.216]], "Si": [[2.488, 3.777, 10.521], [0.035, 3.028, 9.044], [6.63, 11.103, 9.668], [11.139, 8.41, 9.187], [6.975, 5.903, 8.09], [3.091, 3.159, 5.851], [6.763, 7.471, 5.472], [9.784, 5.638, 9.244], [9.281, 9.941, 10.574], [1.359, 0.979, 7.429], [6.041, 0.758, 2.224], [10.207, 8.158, 1.726], [8.602, 5.892, 0.732], [9.064, 9.314, 4.396], [4.695, 9.789, 5.762], [1.416, 3.454, 2.019], [2.562, 5.372, 4.106], [5.119, 2.397, 10.327], [0.32, 10.729, 4.928], [10.953, 1.078, 11.278], [6.783, 0.612, 6.854], [7.974, 0.79, 4.26], [5.563, 3.352, 7.361], [6.067, 7.436, 0.906]], "Ti": [[5.644, 5.72, 3.125], [4.963, 9.285, 3.048], [1.724, 8.324, 3.108]]}}, "run_times": ["melt and quench on the learned potential PET-MAD-S 1.6 (with VASP's single points, to correct its pressure), 6 runs (96 to 104 atoms): 5,866 to 7,582 s each on 4 vCPUs (AMD EPYC).", "r²SCAN+rVV10 relaxation in VASP, 6 runs (96 to 104 atoms): 248 to 1,477 s each on 16 vCPUs (AMD EPYC, Intel Xeon).", "r²SCAN response to a field in VASP, 4 runs (101 to 104 atoms): 1,064 to 2,141 s each on 16 vCPUs (AMD EPYC, Intel Xeon).", "r²SCAN response to a field in VASP (again, by damped steps, as the Born charges had missed their sum rule), 4 runs (101 to 104 atoms): 1,565 to 2,637 s each on 16 vCPUs (AMD EPYC, Intel Xeon).", "r²SCAN+rVV10 force constants in VASP, 4 runs (101 to 104 atoms): 696 to 888 s each on 16 vCPUs (AMD EPYC, Intel Xeon).", "r²SCAN+rVV10 elastic constants in VASP, 6 runs (96 to 104 atoms): 738 to 1,617 s each on 16 vCPUs (AMD EPYC, Intel Xeon).", "HSE06 levels in VASP, 4 runs (101 to 104 atoms): 206 to 272 s each on 16 vCPUs (AMD EPYC, Intel Xeon).", "r²SCAN optical spectrum in VASP, 4 runs (101 to 104 atoms): 499 to 937 s each on 16 vCPUs (AMD EPYC, Intel Xeon)."]}